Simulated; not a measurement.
{"title": "A matched pair for the selective deposition of Ru: Ru(dmbd)(CO)₃, with AcOH as the inhibitor, on Cu(111) and on SiOCH", "precursor": "Ru(dmbd)(CO)₃ [tricarbonyl(2,3-dimethylbutadiene)ruthenium]", "inhibitor": "AcOH [acetic acid]", "co-reactant": "H₂ [hydrogen]", "series": ["Selective deposition: each precursor, after AcOH [acetic acid], on two surfaces. The first is bare Cu(111), and the second is methylated amorphous SiO₂ (a model of SiOCH), with 2.8 Si–CH₃ and 1.4 OH per nm²", "Selective deposition: Ru(dmbd)(CO)₃ [tricarbonyl(2,3-dimethylbutadiene)ruthenium], after each inhibitor, on two surfaces. The first is bare Cu(111), and the second is methylated amorphous SiO₂ (a model of SiOCH), with 2.8 Si–CH₃ and 1.4 OH per nm²"], "method": "Plane-wave PAW DFT, on periodic slabs. Learned potentials quenched any glass and proposed the poses and paths, and r²SCAN+rVV10 refined the lowest, so it gives the structures, bond lengths and charges. The other functionals' energies are single points on those structures, with hybrids only where the slab has a gap. A lower pose or path may exist, and only a few sorts of first reaction were searched. On a layer those were up to three sorts at what is left of the surface, and one attack on the inhibitor.", "known_errors": "Such calculations failed our test of whether they predict a measured selectivity. A kinetic rule, which we fixed beforehand, turned their energies into a call of growth on one surface, on the other, or with no selectivity. It was right for 22 of 50 published cases (44%), where always saying “no selectivity” is right for 25. Of the 25 selective cases it got 6 and had 3 backwards, and it called 9 of the other 25 selective. Where all the functionals agreed it was right for 19 of 38. On 24 further cases it got 11, as does that same guess. This tests the slabs, the energies and that rule together, and says nothing of any one energy's accuracy. The simpler comparisons of rates that are given here weren't tested themselves, and neither they nor the methods' agreement should be read as a forecast of whether or where a film grows. Each surface is one small, ideal patch, which is taken to stay as it is. A rate is that of the most reactive site that was found, however scarce, so a face with few such sites can seem as reactive as one with many. Steps, grain boundaries, dirt, later reactions, the precursor's decomposition in the gas and the growth of nuclei are left out, so a ratio of first steps' rates isn't a film's selectivity. This method's transition states missed our check against measurements: r²SCAN+rVV10 put 18 of 19, mostly of small molecules on silicon and metals, lower against the gas than experiments do, and was off by 0.38 eV on average (76% of their mean size, or 3.7 decades in a rate at 250 °C), and rev-vdW-DF2 by 0.30 eV (59%). A second check judged r²SCAN+rVV10's mean errors by pass marks that we fixed beforehand. Its measurements are mostly of small molecules, and its desorptions mostly of weakly bound ones, near 200 K. The 55 free-energy barriers to desorption from metals were 22% off, mostly too high, which passes, but is no better than guessing one value for all (rev-vdW-DF2 was 30% off, mostly too low, and misses). Without Au and Ag r²SCAN+rVV10's error is 32%, which would miss. The 31 on bare oxides and graphite were 18% off, which passes (rev-vdW-DF2 was 29% off, and misses). The 20 prefactors of desorption were 1.5 decades off, mostly too high, which only just passes, but is no better than guessing one value for all. The 16 free-energy barriers to a first reaction on metals were 26% off, mostly too low, which misses (rev-vdW-DF2 was 26% off, mostly too low, and misses). The 14 free-energy barriers to a layer's decomposition on metals were 51% off, mostly too high, which misses, and is no better than guessing one value for all (rev-vdW-DF2 was 50% off, and misses). The worst was four times too high, in a perfect layer that left its fragments no free site, and 3 more layers gave no value. The 10 chances that a precursor reacts at a collision were 4.2 decades off, too high in 8, which misses, and is no better than guessing one value for all (rev-vdW-DF2 was 4.0 decades off, too high in 8, and misses). About half of those references are our estimates from the dose that saturates a face, whereas the calculation is for its best site. The 12 chances that H₂ or CH₄ reacts at a collision with a metal were 1.6 decades off, too high in 12, which passes (rev-vdW-DF2 was 1.0 decades off, too high in 10, and passes). The 43 full layers' densities were 27% off, which misses. On metals the outcome was right for 42 of 43 molecules that react on heating, and 18 of 27 that leave whole, which misses. Another 5 of its slowest cases hadn't ended. No rate was checked for a precursor of Mo, Ru or Hf, on a native oxide, or for any precursor on a layer. The SiOCH slab may not be in its lowest form. ", "definitions": "Energies are electronic ones, in eV, with no zero-point term. A binding energy, a top and a reaction energy count from the surface and the molecule apart, and are negative where they lie lower. A reaction's top is its highest saddle, or what stands in for one, and its products may lie higher still. Its barrier is that top above the whole molecule's bound state, as it's given. No barrier was searched between that state and the gas or a path's start, so the desorption barrier is taken as the binding's size. A reaction's values are those of the site where its path was followed, and its product may lie lower at another. A table of the fastest reaction's rates takes each method's own fastest at each temperature. But on a layer each reaction's way in from the gas was followed too, and gives the top where it's the harder step. A layer's loss counts from the intact layer, with any co-reactant apart. It's that of one of the better-held molecules, so a weaker one may go sooner, and the last ones later. A method that has no value for it is given r²SCAN+rVV10's in the fates. Those and the uptakes are a freshly dosed layer's, before any co-reactant. A star marks what is bound to the surface, and ·H a molecule or ligand that has taken up a hydrogen.", "rates": {"about": "Rates are by transition-state theory, from each named method's energies on r²SCAN+rVV10's structures, with a value for each temperature. The spread is the range of the methods' logarithms. rev-vdW-DF2 and optB88-vdW are close kin, so their agreement shows little. Gases are ideal, with their translation, rigid rotation, symmetry number and spin. Calculated vibrations are r²SCAN+rVV10's harmonic ones, of the whole molecule and of the surface's light atoms that it engages. A small imaginary one counts as real, and any under 50 cm⁻¹ is raised to that. Vibrations from the clean face are r²SCAN+rVV10's harmonic ones for the same sort of state without the inhibitor, so they leave out any entropy that crowding takes. Estimated vibrations come from a rule of ours, which turns a gas's rigid motions into soft vibrations and is fitted to calculated ones, so their prefactors are only typical ones. On 919 calculated states, most of them outside that fit, it misses the free energy's thermal part by 12% on average (about 13-fold in a rate at 280 °C), and by far more with bulky ligands, so it's shifted to match a like calculated state where there is one. For a bulky precursor that is bonded or reacting on an insulator's layer, that shift instead comes from fits of ours to how tightly its structure is held, made on about 4,000 calculated states. With each face left out in turn, they miss those states' thermal part by 5% on average (about threefold in a rate at 250 °C). They're less sure in the most crowded states, and at a top that is no saddle. On a conductor's layer the same fits are used, and are less sure, since they were made on insulators. They're corrected there by half of their mean miss on the clean face, for that precursor or else for others. Every site is taken to cover 0.2 nm², to match the calculated one, to ignore its neighbours and to trap each molecule that strikes it while it's empty. Desorption follows from that by detailed balance. “At once” marks a constant over kT/h, about 10¹³ s⁻¹, where this theory fails and no spread is given. A reaction's rate is how fast an unreacted site is converted for good, if that were its only reaction. A product can fall back until its by-product leaves, or until a further step uses it up, which is assumed to take a second. Only the time that a site spends unreacted is counted, so a rate can exceed that step's. A layer's group that leaves as a molecule counts as lost only once it's in the gas. An H atom that splits off an arriving molecule on a metal is assumed not to return. The rate includes the wait for a molecule, so it can't exceed the collisions, and methods that all reach that limit may still differ on the barrier. Tunnelling, other conformers and a weakly bound molecule's free gliding are left out, so the spread isn't the whole error. These are single steps on an ideal face, and not rates of growth.", "celsius": [150, 250, 350], "pressures_Pa": {"precursor": 10, "inhibitor": 100, "co-reactant": 100}}, "surfaces": {"Cu(111)": {"is": "bare Cu(111)", "work_function_eV": {"r²SCAN+rVV10": 4.93}}, "SiOCH": {"is": "methylated amorphous SiO₂ (a model of SiOCH), with 2.8 Si–CH₃ and 1.4 OH per nm²", "note": "This is one patch of 1.5 nm² of one glass, whose sites differ from each other and from other patches'. It has strained small rings, and hollows about 5 Å deep. Its methyls are all on top, where a real low-k film also has them inside, and often pores.", "slab's_band_edges_from_the_vacuum_eV": {"r²SCAN+rVV10": {"highest_filled": -7.73, "lowest_empty": -1.43}, "HSE06-D3(BJ)": {"highest_filled": -8.57, "lowest_empty": -1.24}}}}, "precursor_on_the_clean_surfaces": {"SiOCH": {"cell": "1.45 nm², 109 atoms before the gas, 1×1 k-points and 540 eV", "whole_molecule": {"held_by": "1 hydrogen bond between its O and the face's H", "shortest_distances_Å": {"its O to the face's H": 2.14}, "bader_charge_of_the_bound_molecule_e": 0.0, "binding_energy_eV": {"r²SCAN+rVV10": -0.69, "rev-vdW-DF2": -0.59, "optB88-vdW": -0.89, "HSE06-D3(BJ)": -0.77, "ωB97M-V": -0.72, "spread": "0.30 eV (43%)"}, "vibrations": "calculated", "desorption": {"log10_rate_constant_per_second": {"r²SCAN+rVV10": [11.8, "at once", "at once"], "rev-vdW-DF2": [12.9, "at once", "at once"], "optB88-vdW": [9.3, 11.1, 12.3], "HSE06-D3(BJ)": [10.8, 12.3, "at once"], "ωB97M-V": [11.3, 12.7, "at once"], "spread": [3.6, null, null]}}}, "fastest_reaction_by_r²SCAN+rVV10_at_250_C": {"equation": "O–H* + Ru(dmbd)(CO)₃ → O–Ru(CO)₃(dmbd·H)*", "doubts": ["Some of these results are doubtful; see the notes after them."], "sort": "addition of the face's O–H to its dmbd ligand and its Ru", "lengths_at_its_top_Å": {"O–H, parting": 1.56, "H–C, forming": 1.22, "Ru–O, forming": 2.97}, "bader_charge_of_the_gas's_atoms_at_its_end_e": 0.7, "barrier_eV": {"r²SCAN+rVV10": 1.22, "rev-vdW-DF2": 1.19, "optB88-vdW": 1.19, "HSE06-D3(BJ)": 1.28, "ωB97M-V": 1.23, "spread": "0.09 eV (7%)"}, "top_eV": {"r²SCAN+rVV10": 0.53, "rev-vdW-DF2": 0.6, "optB88-vdW": 0.3, "HSE06-D3(BJ)": 0.51, "ωB97M-V": 0.5, "spread": "0.30 eV (57%)"}, "reaction_energy_eV": {"r²SCAN+rVV10": -0.7, "rev-vdW-DF2": -0.55, "optB88-vdW": -0.91, "HSE06-D3(BJ)": -0.66, "ωB97M-V": -0.73, "spread": "0.36 eV (51%)"}, "vibrations": "calculated", "log10_prefactor_per_second_at_250_C": 12.1, "notes_on_the_results": {"doubts": ["By r²SCAN+rVV10 at 250 °C its product mostly falls back, so its rate rests on the assumed further step, and would be higher if that is quicker.", "A path with a saddle 0.34 eV lower was passed over, for its poorer product or its other stages."]}}, "log10_rate_of_the_fastest_reaction_per_site_per_second": {"r²SCAN+rVV10": [-9.1, -9.5, -9.6], "rev-vdW-DF2": [-10.1, -10.9, -9.9], "optB88-vdW": [-6.3, -7.4, -7.6], "HSE06-D3(BJ)": [-9.0, -9.9, -9.7], "ωB97M-V": [-8.7, -9.1, -9.5], "spread": [3.8, 3.5, 2.3]}, "other_reactions": [{"equation": "Ru(dmbd)(CO)₃ → Ru(dmbd)(CO)₂* + CO", "r²SCAN+rVV10": {"reaction_energy_with_the_by_product_in_the_gas_eV": 1.06}}]}, "Cu(111)": "It isn't given here."}, "inhibitor_on_the_clean_surfaces": {"Cu(111)": {"cell": "0.88 nm², 64 atoms before the gas, 4×4 k-points and 540 eV", "whole_molecule": {"held_by": "1 bond between its O and the face's Cu", "shortest_distances_Å": {"its O to the face's Cu": 2.08}, "bader_charge_of_the_bound_molecule_e": -0.03, "binding_energy_eV": {"r²SCAN+rVV10": -0.67, "rev-vdW-DF2": -0.47, "optB88-vdW": -0.52, "spread": "0.20 eV (30%)"}, "vibrations": "calculated", "desorption": {"log10_prefactor_per_second_at_250_C": 16.1, "log10_rate_constant_per_second": {"r²SCAN+rVV10": [9.0, 10.4, 11.3], "rev-vdW-DF2": [11.4, 12.3, 12.9], "optB88-vdW": [10.8, 11.8, 12.5], "spread": [2.4, 1.9, 1.6]}}}, "fastest_reaction_by_r²SCAN+rVV10_at_250_C": {"equation": "AcOH → OAc* + H*, by O–H scission", "doubts": ["Some of these results are doubtful; see the notes after them."], "sort": "scission of its O–H bond", "lengths_at_its_top_Å": {"O–H, parting": 1.51}, "bader_charge_of_the_gas's_atoms_at_its_end_e": -0.95, "barrier_eV": {"r²SCAN+rVV10": 0.68, "rev-vdW-DF2": 0.71, "optB88-vdW": 0.72, "spread": "0.04 eV (6%)"}, "vibrations": "calculated", "log10_prefactor_per_second_at_250_C": 13.1, "notes_on_the_results": {"doubts": ["By r²SCAN+rVV10 at 250 °C its H could return within a second, so its rate holds only if that H is carried off."]}}, "log10_rate_of_the_fastest_reaction_per_site_per_second": {"r²SCAN+rVV10": [3.5, 3.2, 3.1], "rev-vdW-DF2": [0.8, 1.0, 1.2], "optB88-vdW": [1.3, 1.4, 1.6], "spread": [2.7, 2.2, 1.9]}, "other_reactions": [{"equation": "AcOH → C₂H₃O₂* + H*, by C–H scission"}]}, "SiOCH": {"cell": "1.45 nm², 109 atoms before the gas, 1×1 k-points and 540 eV", "doubts": ["Some of these results are doubtful; see the notes after them."], "whole_molecule": {"held_by": "1 hydrogen bond between its O and the face's H and 1 hydrogen bond between its H and the face's O", "shortest_distances_Å": {"its O to the face's H": 1.76, "its H to the face's O": 1.98}, "bader_charge_of_the_bound_molecule_e": 0.01, "binding_energy_eV": {"r²SCAN+rVV10": -0.85, "rev-vdW-DF2": -0.79, "optB88-vdW": -0.95, "HSE06-D3(BJ)": -0.86, "ωB97M-V": -0.85, "spread": "0.16 eV (19%)"}, "vibrations": "calculated", "desorption": {"log10_prefactor_per_second_at_250_C": 17.1, "log10_rate_constant_per_second": {"r²SCAN+rVV10": [8.2, 9.9, 11.1], "rev-vdW-DF2": [8.9, 10.5, 11.5], "optB88-vdW": [7.0, 8.9, 10.2], "HSE06-D3(BJ)": [8.1, 9.9, 11.0], "ωB97M-V": [8.2, 9.9, 11.1], "spread": [1.9, 1.6, 1.3]}}}, "fastest_reaction_by_r²SCAN+rVV10_at_250_C": {"equation": "OH* + AcOH → OAc* + H₂O", "sort": "condensation of its O–H with the face's O–H group", "lengths_at_its_top_Å": {"O–H, parting": 1.18, "Si–O, parting": 1.8, "H–O, forming": 1.21, "Si–O, forming": 1.83}, "barrier_eV": {"r²SCAN+rVV10": 0.83, "rev-vdW-DF2": 0.84, "optB88-vdW": 0.92, "HSE06-D3(BJ)": 0.91, "ωB97M-V": 0.94, "spread": "0.11 eV (13%)"}, "reaction_energy_with_the_by_product_in_the_gas_eV": {"r²SCAN+rVV10": 0.08, "rev-vdW-DF2": 0.09, "optB88-vdW": 0.02, "HSE06-D3(BJ)": 0.06, "ωB97M-V": 0.04, "spread": "0.07 eV"}, "desorption_barrier_of_the_by_product_eV": {"r²SCAN+rVV10": 0.4, "rev-vdW-DF2": 0.36, "optB88-vdW": 0.4, "HSE06-D3(BJ)": 0.39, "ωB97M-V": 0.37, "spread": "0.04 eV (10%)"}, "vibrations": "calculated", "log10_prefactor_per_second_at_250_C": 11.6}, "log10_rate_of_the_fastest_reaction_per_site_per_second": {"r²SCAN+rVV10": [0.1, 0.1, 0.0], "rev-vdW-DF2": [-0.7, -0.6, -0.5], "optB88-vdW": [0.3, 0.2, 0.2], "HSE06-D3(BJ)": [-0.7, -0.6, -0.5], "ωB97M-V": [-1.2, -1.0, -0.9], "spread": [1.5, 1.2, 1.1]}, "other_reactions": [{"equation": "AcOH → OAc* + H*, by O–H scission, opening one of the face's Si–O bonds", "notes_on_the_results": {"doubts": ["At 250 °C its product mostly falls back."]}}], "notes_on_the_results": {"doubts": ["The search for poses also met a reacted state (AcOH → C₂H₄O₂(CH₃)*, with what it took from the face in brackets) at about -1.0 eV in r²SCAN+rVV10, below the bound molecule and every product on the surface that is given. No path to it is given, so the molecule may be held more firmly than these values and rates suggest."]}}}, "inhibitor_layers": {"Cu(111)": {"form": "a layer of C₂H₃O₂ from AcOH, held by O–Cu bonds (AcOH → C₂H₃O₂* + ½ H₂)", "molecules_in_the_cell": 10, "molecules_per_nm2": 6.7, "height_Å": 4.5, "bonds_to_the_face": {"O–Cu": {"for_each_molecule": 2.2, "mean_Å": 2.01}}, "share_of_the_face_hidden_from_above": 0.97, "widest_opening_from_above_Å": 0.6, "widest_opening_with_one_missing_Å": 2.1, "energy_of_adding_the_first_eV": {"r²SCAN+rVV10": -0.81, "rev-vdW-DF2": -0.52, "optB88-vdW": -0.62, "spread": "0.29 eV (36%)"}, "loss_by_heat": {"equation": "C₂H₃O₂* → C₂H₃O* + O*", "doubts": ["An acid's layer on a metal may also decompose by C–H scission, which wasn't searched, and so may go far sooner than this.", "Some of these results are doubtful; see the notes after them."], "top_eV": {"r²SCAN+rVV10": 2.34, "rev-vdW-DF2": 2.34, "optB88-vdW": 2.38, "spread": "0.04 eV (2%)"}, "reaction_energy_eV": {"r²SCAN+rVV10": 2.23, "rev-vdW-DF2": 2.28, "optB88-vdW": 2.32, "spread": "0.09 eV (4%)"}, "vibrations": "calculated and estimated", "log10_rate_of_crossing_its_top_per_molecule_per_second": {"r²SCAN+rVV10": [-14.0, -8.8, -5.3], "rev-vdW-DF2": [-14.0, -8.8, -5.3], "optB88-vdW": [-14.5, -9.2, -5.6], "spread": [0.5, 0.4, 0.3]}, "notes_on_the_results": {"doubts": ["By r²SCAN+rVV10 at 250 °C its product mostly falls back, so its rate of crossing is an upper limit on its decomposing by this path.", "In C₂H₃O₂* → C₂H₃O* + O* nothing was followed to the gas. Its products lie where the path ended, which may be far above their lowest places. So the molecule may decompose nearly as fast as it crosses that top.", "At the top of C₂H₃O₂* → CH₃* + CO₂ one of the face's Cu atoms is pulled 3.0 Å out of it. The top's energy includes that, so it isn't the reaction's on a flat face."]}}, "loss_by_H₂": {"equation": "C₂H₃O₂* + H₂ → AcOH + H*", "doubts": ["Some of these results are doubtful; see the notes after them."], "top_eV": {"r²SCAN+rVV10": 0.69, "rev-vdW-DF2": 0.73, "optB88-vdW": 0.78, "spread": "0.09 eV (13%)"}, "reaction_energy_with_the_by_product_in_the_gas_eV": {"r²SCAN+rVV10": 0.86, "rev-vdW-DF2": 0.68, "optB88-vdW": 0.94, "spread": "0.26 eV (30%)"}, "the_same_with_the_product_settled_to_a_lower_form_which_the_rates_do_not_use_eV": {"r²SCAN+rVV10": 0.64, "rev-vdW-DF2": 0.46, "optB88-vdW": 0.72, "spread": "0.26 eV (41%)"}, "vibrations": "calculated", "log10_rate_per_molecule_per_second": {"r²SCAN+rVV10": [-5.0, -3.4, -2.3], "rev-vdW-DF2": [-5.5, -3.8, -2.6], "optB88-vdW": [-6.1, -4.2, -3.0], "spread": [1.1, 0.8, 0.7]}, "notes_on_the_results": {"doubts": ["A stretch of its way has no located saddle, and a higher one may lie there."]}}}, "SiOCH": {"form": "a layer of C₂H₃O₂ from AcOH, held by O–Si bonds, in place of some of the face's OH (AcOH + OH* → C₂H₃O₂* + H₂O)", "doubts": ["Some of these results are doubtful; see the notes after them."], "molecules_in_the_cell": 1, "molecules_per_nm2": 0.7, "height_Å": 2.2, "bonds_to_the_face": {"O–Si": {"for_each_molecule": 1.0, "mean_Å": 1.66}}, "share_of_the_face_hidden_from_above": 0.12, "widest_opening_from_above_Å": 12.2, "face's_protons_left_in_the_cell": {"O–H": 1}, "energy_of_adding_the_first_eV": {"r²SCAN+rVV10": 0.01, "rev-vdW-DF2": 0.06, "optB88-vdW": -0.03, "HSE06-D3(BJ)": 0.01, "ωB97M-V": -0.04, "spread": "0.10 eV"}, "loss_by_H₂": {"equation": "C₂H₃O₂* + H₂ → AcOH + H*", "top_eV": {"r²SCAN+rVV10": 1.41, "rev-vdW-DF2": 1.36, "optB88-vdW": 1.42, "HSE06-D3(BJ)": 1.37, "ωB97M-V": 1.59, "spread": "0.23 eV (16%)"}, "reaction_energy_with_the_by_product_in_the_gas_eV": {"r²SCAN+rVV10": 1.08, "rev-vdW-DF2": 0.92, "optB88-vdW": 1.07, "HSE06-D3(BJ)": 0.93, "ωB97M-V": 1.06, "spread": "0.16 eV (15%)"}, "vibrations": "calculated", "log10_rate_per_molecule_per_second": {"r²SCAN+rVV10": [-14.5, -11.2, -8.9], "rev-vdW-DF2": [-13.9, -10.6, -8.4], "optB88-vdW": [-14.7, -11.3, -8.9], "HSE06-D3(BJ)": [-14.0, -10.7, -8.5], "ωB97M-V": [-16.7, -12.9, -10.3], "spread": [2.8, 2.3, 1.9]}}, "notes_on_the_results": {"doubts": ["The layer that we call full hides 12% of the face, not counting the face's own groups, and has an opening 12.2 Å wide. Molecules in another form might fill that."]}}}, "precursor_on_a_full_layer": {"Cu(111)": {"cell": "1.48 nm², with 178 atoms in the slab and its layer, 2×2 k-points and a cutoff of 540 eV", "not_searched": ["The products of scission of its Ru–dmbd bond didn't keep their bonds as DFT relaxed them."], "whole_molecule": {"held_by": "no bond or hydrogen bond, going by distances", "shortest_distances_Å": {"its H to an inhibitor's H": 2.31}, "height_of_its_Ru_above_the_undisturbed_layer's_highest_heavy_atom_Å": 3.9, "bader_charge_of_the_bound_molecule_e": 0.0, "binding_energy_eV": {"r²SCAN+rVV10": -0.44, "rev-vdW-DF2": -0.37, "optB88-vdW": -0.56, "spread": "0.19 eV (43%)"}, "vibrations": "estimated", "desorption": {"log10_rate_constant_per_second": {"r²SCAN+rVV10": ["at once", "at once", "at once"], "rev-vdW-DF2": ["at once", "at once", "at once"], "optB88-vdW": ["at once", "at once", "at once"]}}}, "fastest_reaction_by_r²SCAN+rVV10_at_250_C": {"equation": "[C₂H₃O₂]* + Ru(dmbd)(CO)₃ → [C₂H₃O₂]Ru(dmbd)(CO)₂* + CO, where the inhibitor's group is in square brackets", "doubts": ["Some of these results are doubtful; see the notes after them."], "sort": "an attack at a lone pair of the inhibitor's O", "lengths_at_its_top_Å": {"Ru–C, parting": 2.5, "Ru–O, forming": 2.61}, "barrier_eV": {"r²SCAN+rVV10": 1.96, "rev-vdW-DF2": 1.92, "optB88-vdW": 1.81, "spread": "0.15 eV (8%)"}, "reaction_energy_with_the_by_product_in_the_gas_eV": {"r²SCAN+rVV10": 1.25, "rev-vdW-DF2": 1.29, "optB88-vdW": 1.02, "spread": "0.27 eV (22%)"}, "desorption_barrier_of_the_by_product_eV": {"r²SCAN+rVV10": 0.14, "rev-vdW-DF2": 0.12, "optB88-vdW": 0.18, "spread": "0.06 eV (43%)"}, "vibrations": "estimated", "log10_prefactor_per_second_at_250_C": 13.1, "notes_on_the_results": {"doubts": ["Its saddle wasn't followed down to the reactants and the products."]}}, "log10_rate_of_the_fastest_reaction_per_site_per_second": {"r²SCAN+rVV10": [-19.9, -16.4, -14.0], "rev-vdW-DF2": [-20.3, -16.7, -14.2], "optB88-vdW": [-16.5, -13.7, -11.7], "spread": [3.8, 3.0, 2.5]}}, "SiOCH": {"cell": "1.45 nm², with 114 atoms in the slab and its layer, 1×1 k-points and a cutoff of 540 eV", "whole_molecule": {"held_by": "no bond or hydrogen bond, going by distances", "shortest_distances_Å": {"its H to an inhibitor's O": 2.36}, "height_of_its_Ru_above_the_undisturbed_layer's_highest_heavy_atom_Å": 1.1, "bader_charge_of_the_bound_molecule_e": 0.01, "binding_energy_eV": {"r²SCAN+rVV10": -0.59, "rev-vdW-DF2": -0.51, "optB88-vdW": -0.84, "HSE06-D3(BJ)": -0.68, "ωB97M-V": -0.67, "spread": "0.33 eV (56%)"}, "vibrations": "estimated", "desorption": {"log10_rate_constant_per_second": {"r²SCAN+rVV10": [12.7, "at once", "at once"], "rev-vdW-DF2": ["at once", "at once", "at once"], "optB88-vdW": [9.8, 11.5, 12.6], "HSE06-D3(BJ)": [11.7, 13.0, "at once"], "ωB97M-V": [11.7, "at once", "at once"]}}}, "fastest_reaction_by_r²SCAN+rVV10_at_250_C": {"equation": "Ru(dmbd)(CO)₃ → Ru(dmbd)(CO)₂* + CO", "doubts": ["Some of these results are doubtful; see the notes after them."], "sort": "loss of its CO to the gas", "lengths_at_its_top_Å": {"Ru–C, parting": 2.83, "Ru–O, forming": 2.65}, "barrier_eV": {"r²SCAN+rVV10": 1.65, "rev-vdW-DF2": 1.67, "optB88-vdW": 1.63, "HSE06-D3(BJ)": 1.72, "ωB97M-V": 1.52, "spread": "0.20 eV (12%)"}, "reaction_energy_with_the_by_product_in_the_gas_eV": {"r²SCAN+rVV10": 1.22, "rev-vdW-DF2": 1.3, "optB88-vdW": 1.01, "HSE06-D3(BJ)": 1.16, "ωB97M-V": 0.89, "spread": "0.41 eV (34%)"}, "desorption_barrier_of_the_by_product_eV": {"r²SCAN+rVV10": 0.23, "rev-vdW-DF2": 0.21, "optB88-vdW": 0.32, "HSE06-D3(BJ)": 0.27, "ωB97M-V": 0.25, "spread": "0.11 eV (48%)"}, "vibrations": "from the clean face and estimated", "log10_prefactor_per_second_at_250_C": 13.0, "notes_on_the_results": {"doubts": ["Its saddle wasn't followed down to the reactants and the products."]}}, "log10_rate_of_the_fastest_reaction_per_site_per_second": {"r²SCAN+rVV10": [-14.8, -12.3, -10.5], "rev-vdW-DF2": [-16.0, -13.2, -11.3], "optB88-vdW": [-11.7, -9.8, -8.4], "HSE06-D3(BJ)": [-14.6, -12.1, -10.4], "ωB97M-V": [-12.3, -10.3, -8.8], "spread": [4.3, 3.4, 2.9]}, "other_reactions": [{"equation": "O–H* + Ru(dmbd)(CO)₃ → O–Ru(CO)₃(dmbd·H)*", "doubts": ["Some of these results are doubtful; see the notes after them."], "notes_on_the_results": {"doubts": ["At 250 °C its product mostly falls back.", "Its saddle wasn't followed down to the reactants and the products."]}}]}}, "precursor_on_a_layer_with_one_molecule_missing": {"Cu(111)": {"cell": "1.48 nm², with 171 atoms in the slab and its layer, 2×2 k-points and a cutoff of 540 eV", "doubts": ["Some of these results are doubtful; see the notes after them."], "not_searched": ["The products of scission of its Ru–dmbd bond didn't keep their bonds as DFT relaxed them."], "whole_molecule": {"held_by": "no bond or hydrogen bond, going by distances", "shortest_distances_Å": {"its H to an inhibitor's H": 2.08}, "height_of_its_Ru_above_the_undisturbed_layer's_highest_heavy_atom_Å": 2.8, "bader_charge_of_the_bound_molecule_e": 0.0, "binding_energy_eV": {"r²SCAN+rVV10": -0.63, "rev-vdW-DF2": -0.49, "optB88-vdW": -0.79, "spread": "0.30 eV (48%)"}, "vibrations": "estimated", "desorption": {"log10_rate_constant_per_second": {"r²SCAN+rVV10": [12.2, "at once", "at once"], "rev-vdW-DF2": ["at once", "at once", "at once"], "optB88-vdW": [10.4, 12.0, 13.0]}}}, "fastest_reaction_by_r²SCAN+rVV10_at_250_C": {"equation": "[C₂H₃O₂]* + Ru(dmbd)(CO)₃ → [C₂H₃O₂]Ru(dmbd)(CO)₂* + CO, where the inhibitor's group is in square brackets", "doubts": ["Some of these results are doubtful; see the notes after them."], "sort": "an attack at a lone pair of the inhibitor's O", "lengths_at_its_top_Å": {"Ru–C, parting": 2.46, "Ru–O, forming": 2.65}, "barrier_eV": {"r²SCAN+rVV10": 2.07, "rev-vdW-DF2": 1.99, "optB88-vdW": 1.98, "spread": "0.09 eV (4%)"}, "reaction_energy_with_the_by_product_in_the_gas_eV": {"r²SCAN+rVV10": 0.98, "rev-vdW-DF2": 1.07, "optB88-vdW": 0.8, "spread": "0.27 eV (28%)"}, "desorption_barrier_of_the_by_product_eV": {"r²SCAN+rVV10": 0.13, "rev-vdW-DF2": 0.11, "optB88-vdW": 0.17, "spread": "0.06 eV (46%)"}, "vibrations": "estimated", "log10_prefactor_per_second_at_250_C": 13.2, "notes_on_the_results": {"doubts": ["Its saddle wasn't followed down to the reactants and the products."]}}, "log10_rate_of_the_fastest_reaction_per_site_per_second": {"r²SCAN+rVV10": [-18.7, -15.4, -13.1], "rev-vdW-DF2": [-19.4, -16.0, -13.6], "optB88-vdW": [-15.8, -13.1, -11.2], "spread": [3.6, 2.9, 2.4]}, "other_reactions": [{"equation": "Ru(dmbd)(CO)₃ → Ru(dmbd)(CO)₂* + CO*", "doubts": ["Its way in between the inhibitors wasn't followed all the way from the gas, and may have a higher point.", "Some of these results are doubtful; see the notes after them."], "r²SCAN+rVV10": {"reaction_energy_eV": 0.53}, "notes_on_the_results": {"doubts": ["Its saddle wasn't followed down to the reactants and the products.", "Its product is a neutral RuC₈H₁₀O₂ with no bond to the face or the layer, which could desorb. That wasn't calculated, so its rate isn't that of anything's staying, and leaves out any escape before that product falls back.", "The search drew one of the face's own Cu atoms 3.0 Å up, and the energies include that. No barrier to that was calculated."]}}], "notes_on_the_results": {"doubts": ["The search moved inhibitors by up to 1.6 Å across the face, and the energies include that. No barrier to those moves was calculated, so the layer may block more than this shows."]}}, "SiOCH": "The cell holds one molecule, so this is the clean surface."}, "comparison": {"about": "These are calculated steps on ideal slabs, and no forecast of whether or where a film grows, even where the methods agree. A rule that we built on such steps called 22 of 50 published cases of selective deposition rightly (44%), where always saying “no selectivity” gets 25. What follows comes from the same states as the rates above. The precursor's uptake is how often an empty site gains it for at least a second. Where the bound molecule stays that long, every collision is assumed to count, less any that a calculated saddle before that state turns back. Otherwise it's the collisions times the chance of its likeliest reaction that leaves its central atom there. It has a range where a product can fall back or carry that atom off, or where the whole molecule, if it ignored its neighbours, would fill most sites but leaves within a second, as the further step that uses that state up takes a second or no time. Where r²SCAN+rVV10 has a by-product leave within that second, its calculated exit is the further step, and gives no range. By our own criterion the inhibitor stays where a lone molecule takes the layer's form within 100 s at 100 Pa, and then can't return to the gas within a second. A form that loses an H to a metal, or an acidic one to a bare metallic nitride's N or a metal's adsorbed O (whose hop to the metal is assumed), stays instead unless it's over 0.2 eV uphill in free energy, with that H adsorbed or gone as H₂ at 0.1 Pa, and always where we lack the H's energy. The layer is then taken to be complete, unless heat removes one of its molecules, or takes one over the top of a scission on a metal (other than a β hydrogen's), within a second, which may only thin it, and the precursor then has no rate. Nor has it where a form that wouldn't last crosses such a top, or loses one of two fragments other than H, sooner than it returns to the gas. Otherwise, where no form stays the surface is taken to be clean, though a few molecules may still break there, and where only another form does, whose layer wasn't calculated, the precursor has no rate. A layer is full by our own cut-off on what a further molecule gains, and a missing molecule's site is as it was before the inhibitor came. Further bonds, cross-links and reactions of a molecule's leftover ligands are left out, and only a few sorts of loss were searched. A form that has given off a by-product is assumed not to return, though on a hydroxylated oxide it might, by taking a neighbouring OH's proton.", "the_inhibitor's_fate": {"Cu(111)": {"note": "These leave out a possible way of decomposing, which wasn't searched.", "r²SCAN+rVV10": ["stays", "stays", "stays"], "rev-vdW-DF2": ["stays", "stays", "stays but may not fill its layer"], "optB88-vdW": ["stays", "stays", "stays"]}, "SiOCH": {"note": "These leave out its decomposition, which has no calculated rate.", "r²SCAN+rVV10": ["stays", "stays", "stays"], "rev-vdW-DF2": ["stays", "stays", "stays"], "optB88-vdW": ["stays", "stays", "stays"], "HSE06-D3(BJ)": ["stays", "stays", "stays"], "ωB97M-V": ["stays", "stays", "stays"]}}, "at_250_C": {"the inhibitor": "By r²SCAN+rVV10, on Cu(111) the inhibitor stays, and on SiOCH it stays. On Cu(111) the layer's form lasts only if the H that it loses is carried off. On Cu(111) the layer may decompose far sooner than calculated, by a scission that wasn't searched. On SiOCH the layer that we call full hides only 12% of the face, not counting any groups of the face's own. On SiOCH no rate is given for the layer's loss by heat."}}}